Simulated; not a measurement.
{"material": "amorphous Ge₂₇Sb₁₀Se₃₄Te₂₉", "family": "selector and phase-change alloys", "design": {"base": "Se", "second": "Sb", "second_percent": 10, "third": "Te", "third_percent": 29, "fourth": "Ge", "fourth_percent": 27}, "nominal_atomic_percent": {"Ge": 27.0, "Sb": 10.0, "Se": 34.0, "Te": 29.0}, "method": "One cell of this glass, which learned potentials quenched from the melt and DFT then relaxed. One cell's values scatter about the glass's. The melts were cooled under a load, which was chosen to bring six trial glasses near their measured densities. So fast a quench leaves more disorder than a real glass has, and the composition may really crystallise or unmix. VASP then calculated the cells in r²SCAN+rVV10 at one k-point, without spin. A cell counts as relaxed if no force is over 0.15 eV/Å. A learned potential proposes how the ions follow a strain or a field, and directions in which it slides are pinned. That can leave one cell's modulus a fifth too high. The moduli are Voigt's averages, an upper bound. Neighbours are counted within 0.4 Å of the sum of their covalent radii but not across four-membered rings, and their means are over the atoms. The mean bond length averages each kind of bond's median. The formation energy is from the elements' crystals and molecules, whose runs had their own cutoff and k-meshes, with no correction. The electrons' responses are plain r²SCAN's. The spectrum is of independent electrons on a finer mesh, with the empty bands raised by HSE06's shift. Tauc's line is fitted where α is 100,000 to 400,000 per cm. The index is at 1550 nm, from that spectrum alone. The index leaves out the defects' absorption, below the Tauc gap or under 0.25 eV in r²SCAN. A nearly gapless cell's index can be a fifth from the others'.", "check_against_measurements": {"summary": "Against measurements on chalcogenide films and glasses, this method's mean error, and its root-mean-square error in a change, were: density 3% low and 4% (32 cases, and 1 with no value); Young's modulus 14% low and 20% (32 cases); index 7% high and 11% (18 cases); dielectric constant κ 4% high and 24% (8 cases, and 2 with no value); Tauc gap 22% low and 29% (27 cases). Over amorphous materials of all sorts, they were 1% high and 2% for 50 bond lengths, and 1% high and 13% for 53 coordination numbers. Between like materials the Tauc gap did no better than predicting no change. There were too few cases to judge dielectric constant κ. No formation energy or thermal conductivity was compared.", "properties": {"density": {"bar": "met", "least_change_taken_as_resolved": "10%"}, "Young's modulus": {"bar": "missed, with an error in a change of 20%, against a bar of 13% and 44% for predicting no change", "least_change_taken_as_resolved": "22%"}, "refractive index": {"bar": "missed, with an error in a change of 11%, against a bar of 3.5% and 22% for predicting no change", "least_change_taken_as_resolved": "13%"}, "mean bond length": {"bar": "missed, with an error in a change of 2.7% among films, against a bar of 2% and 22% for predicting no change", "least_change_taken_as_resolved": "4%"}, "mean coordination number": {"bar": "missed, with an error in a change of 13% (15% among films), against a bar of 10% and 69% for predicting no change", "least_change_taken_as_resolved": "17%"}}, "failed": {"Tauc gap, between like materials": "an error in a change of 29%, against a bar of 9% and 24% for predicting no change"}}, "atoms_in_the_cell": {"Ge": 27, "Sb": 10, "Se": 34, "Te": 29}, "density_g_per_cm3": 4.97, "youngs_modulus_gpa": 17.672, "mean_coordination": 2.68, "mean_bond_length_angstrom": 2.583, "formation_energy_ev_per_atom": -0.059, "static_dielectric_constant": 19.792, "refractive_index": 3.497, "tauc_gap_ev": 0.836, "bulk_modulus_gpa": 16.606, "shear_modulus_gpa": 6.681, "electronic_dielectric_constant": 11.011, "hse06_gap_between_levels_at_gamma_ev": 0.926, "failures": [], "structure_from_the_learned_potential": {"cubic_cell_side_angstrom": 14.677, "positions_angstrom": {"Ge": [[3.724, 1.249, 0.911], [6.085, 11.467, 7.705], [13.421, 8.346, 7.037], [8.838, 9.635, 10.73], [1.228, 2.853, 6.762], [3.607, 5.261, 8.689], [11.765, 2.135, 9.587], [13.178, 3.211, 0.927], [8.674, 13.277, 4.67], [6.877, 10.656, 2.427], [2.242, 2.678, 10.08], [12.631, 9.79, 9.588], [8.872, 14.522, 10.011], [5.256, 3.794, 5.793], [10.334, 6.478, 6.706], [1.419, 7.791, 13.403], [2.194, 13.687, 4.199], [10.53, 4.781, 3.235], [11.974, 13.533, 2.993], [13.914, 8.826, 0.672], [6.711, 7.041, 6.366], [7.25, 12.144, 11.908], [3.684, 5.939, 11.165], [4.887, 8.568, 7.267], [12.383, 10.701, 1.156], [14.403, 11.273, 4.604], [11.229, 3.287, 13.106]], "Sb": [[4.357, 12.346, 0.877], [11.046, 12.404, 12.978], [8.931, 5.49, 14.663], [4.353, 13.239, 8.98], [14.012, 0.394, 11.938], [1.19, 3.733, 2.926], [10.19, 1.749, 6.4], [4.967, 7.789, 0.914], [4.051, 0.506, 12.252], [13.12, 0.262, 5.009]], "Se": [[4.522, 10.619, 2.816], [5.538, 9.544, 9.32], [8.807, 3.788, 1.924], [7.565, 9.926, 12.734], [0.949, 12.0, 2.726], [12.434, 3.404, 3.343], [9.458, 4.618, 5.437], [3.624, 2.613, 7.881], [13.935, 11.762, 9.686], [8.381, 10.916, 4.259], [2.505, 8.03, 11.336], [8.367, 11.798, 9.742], [3.684, 3.271, 2.147], [6.957, 12.389, 0.804], [8.821, 8.175, 5.996], [4.408, 10.499, 6.065], [5.65, 1.248, 14.188], [12.682, 2.302, 7.445], [1.723, 4.72, 5.216], [12.57, 6.458, 5.905], [4.233, 14.334, 2.651], [14.004, 7.878, 9.294], [7.438, 8.478, 1.669], [11.612, 1.477, 14.573], [2.957, 7.23, 7.448], [11.141, 9.478, 11.434], [11.707, 9.979, 7.401], [13.5, 7.272, 2.451], [2.058, 0.376, 14.161], [6.429, 5.053, 7.717], [11.865, 5.098, 14.499], [13.72, 7.98, 13.125], [11.863, 14.586, 10.45], [14.441, 13.057, 6.197]], "Te": [[1.711, 9.607, 0.588], [9.221, 2.541, 9.04], [0.803, 9.197, 5.696], [0.805, 4.592, 8.833], [7.967, 7.504, 9.532], [9.632, 14.519, 2.582], [11.886, 10.898, 3.772], [6.366, 14.054, 5.55], [0.559, 0.907, 3.075], [7.261, 1.976, 5.118], [2.534, 4.025, 12.557], [6.126, 6.247, 12.129], [6.37, 5.785, 4.061], [13.015, 3.672, 11.23], [1.106, 0.319, 9.757], [10.395, 6.225, 9.281], [8.661, 14.181, 12.865], [5.909, 5.216, 0.054], [10.917, 7.338, 2.541], [14.454, 12.143, 12.177], [8.767, 3.689, 12.451], [6.191, 0.567, 9.73], [10.062, 10.406, 0.11], [12.986, 13.184, 0.487], [4.632, 12.319, 12.095], [3.369, 0.168, 6.773], [3.948, 6.914, 3.403], [2.197, 5.803, 0.144], [10.427, 13.511, 6.649]]}}, "structure_relaxed_by_dft": {"cubic_cell_side_angstrom": 14.729, "positions_angstrom": {"Ge": [[3.555, 1.195, 0.932], [6.271, 11.508, 7.618], [13.532, 8.213, 6.847], [9.04, 9.58, 10.622], [1.171, 2.932, 6.634], [3.542, 5.2, 8.677], [11.511, 2.087, 9.519], [13.177, 3.142, 0.753], [8.877, 13.486, 5.068], [7.094, 10.934, 2.637], [2.192, 2.63, 10.003], [12.852, 9.784, 9.441], [8.248, 14.609, 10.019], [5.144, 3.858, 5.698], [10.402, 6.314, 6.597], [1.401, 7.806, 13.503], [2.209, 13.674, 4.183], [10.608, 4.794, 3.143], [12.627, 13.926, 3.567], [14.068, 9.133, 0.801], [6.753, 6.978, 6.32], [7.419, 12.054, 11.954], [3.527, 5.891, 11.158], [4.985, 8.551, 7.256], [12.584, 11.042, 1.318], [14.577, 11.074, 4.567], [11.165, 3.468, 13.039]], "Sb": [[4.751, 12.693, 0.892], [11.157, 12.322, 12.975], [9.102, 5.812, 0.002], [4.274, 13.03, 8.934], [13.891, 0.452, 11.851], [1.194, 3.647, 2.875], [9.741, 1.736, 6.469], [5.19, 8.275, 0.997], [3.786, 14.717, 12.372], [13.213, 14.388, 6.239]], "Se": [[4.719, 10.849, 2.791], [5.752, 9.57, 9.26], [8.861, 3.943, 1.767], [7.922, 9.84, 12.736], [0.93, 12.036, 2.697], [12.489, 3.395, 3.181], [9.431, 4.511, 5.277], [3.528, 2.453, 7.778], [14.313, 11.631, 9.784], [8.502, 11.165, 4.536], [2.326, 7.983, 11.354], [8.583, 11.788, 9.786], [3.666, 3.32, 1.917], [7.362, 12.663, 1.048], [8.909, 8.037, 5.878], [4.489, 10.49, 6.067], [5.455, 0.878, 14.217], [12.077, 2.701, 7.299], [1.813, 4.774, 5.1], [12.635, 6.3, 5.771], [4.247, 14.496, 2.774], [14.191, 7.849, 9.095], [7.581, 8.683, 2.01], [11.377, 1.603, 14.466], [3.011, 7.305, 7.576], [11.347, 9.402, 11.271], [11.872, 9.892, 7.256], [13.556, 7.459, 2.493], [1.826, 0.189, 14.46], [6.579, 4.959, 7.577], [12.034, 5.195, 14.439], [13.793, 8.322, 13.301], [11.824, 14.591, 10.309], [0.071, 12.372, 6.525]], "Te": [[1.91, 9.596, 0.644], [8.909, 2.448, 9.415], [0.868, 8.844, 5.354], [0.795, 4.632, 8.769], [8.134, 7.438, 9.484], [10.145, 0.402, 3.475], [12.028, 11.134, 3.887], [6.602, 14.476, 5.959], [0.505, 0.953, 3.444], [6.816, 2.074, 4.414], [2.424, 3.94, 12.578], [5.972, 6.338, 12.09], [6.191, 5.831, 3.958], [12.926, 3.596, 11.083], [0.953, 0.3, 9.678], [10.533, 6.081, 9.16], [8.464, 14.326, 12.757], [6.029, 5.633, 0.048], [10.979, 7.373, 2.54], [14.096, 12.198, 12.319], [8.759, 4.145, 12.409], [5.612, 0.591, 9.971], [10.446, 10.26, 0.095], [12.74, 13.476, 0.41], [4.809, 11.948, 12.142], [3.189, 14.722, 6.795], [3.862, 7.12, 3.225], [2.14, 5.72, 0.07], [10.536, 13.552, 7.177]]}}, "run_times": ["melt and quench on a learned NEP in LAMMPS, and an anneal on PET-MAD-S 1.6, 6 runs (100 atoms): 976 to 2,104 s each on 4 vCPUs (AMD EPYC).", "r²SCAN+rVV10 relaxation in VASP, 6 runs (100 atoms): 520 to 6,633 s each on 16 vCPUs (AMD EPYC, Intel Xeon).", "r²SCAN response to a field in VASP, 4 runs (100 atoms): 1,460 to 2,793 s each on 16 vCPUs (AMD EPYC, Intel Xeon).", "r²SCAN+rVV10 force constants in VASP, 4 runs (100 atoms): 521 to 810 s each on 16 vCPUs (AMD EPYC, Intel Xeon).", "r²SCAN+rVV10 elastic constants in VASP, 6 runs (100 atoms): 767 to 2,560 s each on 16 vCPUs (AMD EPYC, Intel Xeon).", "HSE06 levels in VASP, 4 runs (100 atoms): 166 to 242 s each on 16 vCPUs (AMD EPYC).", "r²SCAN optical spectrum in VASP, 4 runs (100 atoms): 606 to 1,110 s each on 16 vCPUs (AMD EPYC)."]}